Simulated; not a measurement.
{"formula": "CuRe2O8", "space_group": "P-1", "property": "orbital make-up of the electronic states", "method": {"name": "r²SCAN+U+rVV10 (U = 3 eV on Cu), with Löwdin's projections of the states", "program": "our DFT code", "known_error": "In our tests on eleven compounds of Cr to Ni, VASP's U, which acts on other orbitals than our DFT code's, gave the d states 1 to 9 points more of the valence edge, in one made the lowest empty state another band's, and moved the d states' centre up by up to 0.4 eV and the anion's p down by up to 0.6 in the five where those were compared, while another choice of orbitals often changes a share by 10 to 60% of itself."}, "notes": ["Our DFT code projects the states on free atoms' orbitals, made orthogonal by Löwdin's method, and our own script averages over energy, so counts and shares are approximate.", "A shell's centre is the mean energy of the middle 80% of its filled states, over all its element's atoms, and its marks are the means around their 10% and 90% points. Its count includes its share of the bonds, so a formally empty shell has one too.", "What a shell has below the lowest energy that is counted, as in the 2s bands of N, O and F, is left out, so its count can be short.", "Energies are from the valence-band top, and states are counted down to −12 eV. A shell may have gaps between its marks, so its centre is a mean and needn't be a level. Weight in a distant band can pull a mark far out, and the centre too.", "The U lowers the filled states of the shell that it acts on and raises the empty ones, so these figures depend on its size.", "The shares of the highest filled and the lowest empty state are means over any states that are degenerate with them. Those within 0.3 eV can differ, since a flatter band nearby can outweigh that state.", "The rest of the states lies in shells that aren't named, such as most elements' outer s, or in no orbital, as between the atoms. Most metals' empty p shells aren't projected on, so their neighbours' counts and shares take in part of that weight.", "These states are calculated without spin–orbit coupling, which would split Re 5d.", "The remaining notes are on the crystal's structure and ground state.", "In our tests on ten oxides and oxychlorides of divalent Cu, the gap in r²SCAN with a U missed measured ones by 0.4 eV on average, and was from 1.0 too narrow to 0.4 too wide.", "r²SCAN+U+rVV10 can choose the wrong magnetic order, or give one to a crystal that really has none.", "With a U, an order of the d orbitals can distort a crystal far more than it really does."], "caution": "The crystal's structure or ground state is in some doubt; see the notes after the results.", "structure": {"cell": {"a": 5.171, "b": 5.228, "c": 6.946, "alpha": 91.51, "beta": 92.14, "gamma": 117.07}, "sites": [["Cu", "1a", 0, 0, 0], ["Re", "2i", 0.3338, 0.6721, 0.7436], ["O", "2i", 0.0472, 0.7191, 0.8355], ["O", "2i", 0.3023, 0.3452, 0.8108], ["O", "2i", 0.317, 0.6754, 0.4986], ["O", "2i", 0.3339, 0.0515, 0.166]], "relaxed_in": "r²SCAN+U+rVV10 (U = 3 eV on Cu)", "starting_structure": "a calculated one, made by putting other elements into a structure from the Materials Project or the Crystallography Open Database and relaxing it with the learned potential PET-OMat"}, "values": {"filled_shells": {"Cu 3d": {"electrons_per_atom": 9.1, "centre_eV": -3.11, "lower_mark_eV": -5.5, "upper_mark_eV": -0.9}, "Re 5d": {"electrons_per_atom": 3.9, "centre_eV": -4.6, "lower_mark_eV": -5.6, "upper_mark_eV": -3.1}, "O 2p": {"electrons_per_atom": 4.7, "centre_eV": -2.52, "lower_mark_eV": -5.3, "upper_mark_eV": -0.7}}, "shares_within_0.3_eV_of_the_valence_band_top_percent": {"O 2p": 57, "Cu 3d": 38, "Re 5d": 2, "the rest": 4}, "shares_within_0.3_eV_of_the_conduction_band_bottom_percent": {"Cu 3d": 64, "O 2p": 19, "Re 5d": 10, "the rest": 7}, "shares_of_the_highest_filled_state_percent": {"O 2p": 57, "Cu 3d": 38, "Re 5d": 1, "the rest": 3}, "shares_of_the_lowest_empty_state_percent": {"Cu 3d": 62, "O 2p": 19, "Re 5d": 12, "the rest": 6}, "other_spins_edge_below_the_valence_band_top_eV": 0.3, "other_spins_edge_above_the_conduction_band_bottom_eV": 1.55, "top_and_bottom_have_opposite_spins": false}, "ground_state": {"method": "r²SCAN+U+rVV10", "program": "our DFT code", "energy_above_hull_meV_per_atom": 0, "magnetic_order": "ferromagnetic", "kind_of_order_is_decided_in_this_method": false}, "notes_on_the_results": {"notes": ["The remaining notes are on the crystal's structure and ground state.", "The crystal's relaxation began in space group P-3 with 11 atoms in the primitive cell, and didn't keep that symmetry.", "The magnetic order is undecided, since the lowest states are too close to rank with confidence.", "The electrons with a U may settle in several states, and this is the lowest that a search found in this cell."]}, "run_times": {"this_property": ["Our DFT code, r²SCAN+U+rVV10 single point with density of states (11 atoms, 144 k-points, 1,152-point k-mesh for the density of states, spin-polarised): 1.9 min on 16 vCPUs (Intel Xeon)."]}}